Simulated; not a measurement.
{"formula": "RbLiCrO4", "space_group": "P31c", "property": "electric field gradients and quadrupole couplings", "method": {"name": "r²SCAN", "program": "dft", "known_error": "In our tests on 74 crystals, 83 quadrupole couplings of various elements lay typically 10% from the measured ones, and within 25% four times in five, though small ones can be far off."}, "notes": ["The gradients are for atoms at rest. Vzz is the tensor's principal value of largest size. A coupling is the size of eQVzz/h, for the isotope's tabulated quadrupole moment Q (Stone, IAEA, INDC(NDS)-0833, 2021). A site's number counts its element's sites in the structure's order.", "The remaining notes are on the crystal's structure and ground state.", "In a chromate or an alkali metal's vanadate, the gap in r²SCAN can be too wide, as four were by 15 to 23% in our tests."], "values": {"sites": {"Rb": {"Vzz_1e21_V_per_m2": -3.36, "asymmetry": 0.0, "isotope": "87Rb", "quadrupole_coupling_size_MHz": 10.9, "highest_NQR_line_MHz": 5.43}, "Li": {"Vzz_1e21_V_per_m2": 0.032, "asymmetry": 0.0, "Vzz_axis": "along c (towards a neighbouring O)", "isotope": "7Li", "quadrupole_coupling_size_MHz": 0.031, "highest_NQR_line_MHz": 0.015}, "Cr": {"Vzz_1e21_V_per_m2": 0.58, "asymmetry": 0.0, "isotope": "53Cr", "quadrupole_coupling_size_MHz": 2.1, "highest_NQR_line_MHz": 1.05}, "O1": {"Vzz_1e21_V_per_m2": 3.31, "asymmetry": 0.0, "isotope": "17O", "quadrupole_coupling_size_MHz": 2.05, "highest_NQR_line_MHz": 0.615}, "O2": {"Vzz_1e21_V_per_m2": 3.33, "asymmetry": 0.23, "isotope": "17O", "quadrupole_coupling_size_MHz": 2.06, "highest_NQR_line_MHz": 0.612}}}, "structure": {"cell": {"a": 5.365, "c": 9.187}, "sites": [["Rb", "2a", 0, 0, 0], ["Li", "2b", "1/3", "2/3", 0.1849], ["Cr", "2b", "1/3", "2/3", 0.7966], ["O", "2b", "1/3", "2/3", 0.9753], ["O", "6c", 0.0371, 0.3841, 0.7397]], "relaxed_in": "r²SCAN", "starting_structure": "a calculated one from the Materials Project"}, "ground_state": {"method": "r²SCAN", "program": "dft", "energy_above_hull_meV_per_atom": 0, "magnetic_order": "none"}, "run_times": {"this_property": ["r²SCAN single point with electric field gradients (14 atoms, 196 k-points): 14 s on 4 vCPUs (AMD EPYC)."]}}